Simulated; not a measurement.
{"formula": "Mg2Ag3Al", "space_group": "Cmcm", "property": "relaxed structure and formation energy", "method": {"name": "r²SCAN", "program": "dft", "known_error": "On alloys and other crystals with few anions or none in our tests, it missed measured formation enthalpies by 0.05 eV per atom and volumes by 1.5% on average. Its competing phases and elements may have used any of our builds. Put on one zero, their energies agreed within 0.13 meV per atom in nine of ten, but about one magnetic run in fifty ended in another state."}, "notes": ["A learned potential took the relaxation's first steps, and DFT finished it. No distortion of lower symmetry was looked for, except any that an order of spins or orbitals brings, so the crystal may be unstable against one.", "The hull is built from a list of measured and predicted phases of these elements, in the same method. Most of those were relaxed by a learned potential and then loosely by DFT, which in a few left the potential's cell as it was.", "In our tests the cohesive energies of 22 transition metals missed by 0.4 eV per atom on average, and a compound carries its elements' errors in proportion.", "The states at the Fermi level are averaged over about 0.1 eV.", "A label such as Ag1 counts that element's sites, in the structure's order.", "The formation energy is relative to hcp Mg, fcc Ag and fcc Al."], "structure": {"cell": {"a": 9.073, "b": 5.195, "c": 8.987}, "sites": [["Mg", "8g", 0.1675, 0.1635, 0.25], ["Ag", "4a", 0, 0, 0], ["Ag", "8e", 0.3388, 0, 0], ["Al", "4c", 0, 0.6652, 0.25]], "relaxed_in": "r²SCAN", "before_relaxation": {"source": "a calculated one from the Alexandria database", "space_group": "Cmcm", "cell": {"a": 9.178, "b": 5.278, "c": 8.989}, "sites": [["Mg", "8g", 0.1675, 0.1655, 0.25], ["Ag", "4a", 0, 0, 0], ["Ag", "8e", 0.3389, 0, 0], ["Al", "4c", 0, 0.6665, 0.25]]}}, "values": {"formation_energy_eV_per_atom": -0.102, "energy_above_hull_meV_per_atom": 76, "cohesive_energy_eV_per_atom": 2.71, "band_gap_eV": 0.0, "states_at_fermi_level_per_eV_per_atom": 0.27, "unenhanced_sommerfeld_coefficient_mJ_per_K2_per_mol_of_atoms": 0.64, "density_g_per_cm3": 6.26, "volume_Å3_per_atom": 17.65, "magnetic_order": "none", "dimensions_of_bonding": 3, "is_polar": false, "nearest_neighbours_Å": {"Ag–Al": 2.81, "Mg–Ag": 2.84}, "neighbours": {"Mg": "6 Ag (2 at 2.84, 2 at 2.85 and 2 at 2.86 Å), 3 Mg (2 at 3.00 and 1 at 3.04 Å) and 3 Al (1 at 3.00 and 2 at 3.02 Å) [anticuboctahedron]", "Ag1": "2 Al at 2.84 Å, 4 Mg at 2.84 Å and 6 Ag (4 at 2.98 and 2 at 3.07 Å) [cuboctahedron]", "Ag2": "2 Al at 2.81 Å, 4 Mg (2 at 2.85 and 2 at 2.86 Å) and 6 Ag at 2.92 to 3.07 Å [cuboctahedron]", "Al": "6 Ag (4 at 2.81 and 2 at 2.84 Å) and 6 Mg (2 at 3.00 and 4 at 3.02 Å) [anticuboctahedron]"}, "lowest_mixture_of_other_formulas": [{"formula": "Mg5Ag6Al", "space_group": "Immm", "share_of_atoms": 0.5, "formation_energy_eV_per_atom": -0.197, "structure_is_from": "Alexandria"}, {"formula": "MgAg2Al", "space_group": "Fm-3m", "share_of_atoms": 0.5, "formation_energy_eV_per_atom": -0.158, "structure_is_from": "the Materials Project"}], "energy_above_that_mixture_meV_per_atom": 76}, "notes_on_the_results": {"notes": ["Another structure of this formula, one from Alexandria in space group Cmmm, lies 64 meV per atom below the crystal. That structure has a formation energy of −0.166 eV per atom and 17.2 Å³ per atom, and is listed with 12 atoms in its primitive cell. On its own mesh of k-points, that structure's gap is zero in r²SCAN.", "No lower state came from starting with parallel spins."]}, "run_times": {"relaxation_and_ground_state": ["The learned potential PET-MAD, first guess at the structure, which DFT may not use (12 atoms): 15 s on 4 vCPUs (AMD EPYC).", "r²SCAN single point, 4 runs (12 atoms): from 19 s (180 k-points, light settings) to 36 s (180 k-points, spin-polarised, light settings) on 4 vCPUs (Intel Xeon), summing to 1.8 min.", "r²SCAN single point (12 atoms, 500 k-points): 11 s on 16 vCPUs (Intel Xeon).", "r²SCAN relaxation, 2 runs (12 atoms, 4 steps): 5 s (180 k-points) and 19 s (500 k-points) on 16 vCPUs.", "r²SCAN single point with band energies (12 atoms, 256 k-points, bands at 208 k-points): 17 s on 16 vCPUs (Intel Xeon).", "Together these used 22 vCPU-minutes."]}}